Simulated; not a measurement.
{"formula": "BaC2O4", "space_group": "P-1", "property": "orbital make-up of the electronic states", "method": {"name": "r²SCAN, with Löwdin's projections of the states", "program": "our DFT code", "known_error": "In our tests on 61 crystals, our DFT code and VASP agreed within 0.05 eV on a centre and 1 point on a share nine times in ten, but another choice of orbitals often changes a share by 10 to 60% of itself, and typically moves a centre by 0.1 eV, or by 0.3 for an early metal's d and 0.7 for a metal's p."}, "notes": ["Our DFT code projects the states on free atoms' orbitals, made orthogonal by Löwdin's method, and our own script averages over energy, so counts and shares are approximate.", "A shell's centre is the mean energy of the middle 80% of its filled states, over all its element's atoms, and its marks are the means around their 10% and 90% points. Its count includes its share of the bonds, so a formally empty shell has one too.", "Energies are from the valence-band top, and states are counted down to −12 eV, or −17 for Ba 5p. A shell may have gaps between its marks, so its centre is a mean and needn't be a level. Weight in a distant band can pull a mark far out, and the centre too.", "The shares of the highest filled and the lowest empty state are means over any states that are degenerate with them. Those within 0.3 eV can differ, since a flatter band nearby can outweigh that state.", "The rest of the states lies in shells that aren't named, such as most elements' outer s, or in no orbital, as between the atoms. Most metals' empty p shells aren't projected on, so their neighbours' counts and shares take in part of that weight.", "The empty d shell of Ba is projected on for the shares, and not for the counts.", "The d shell of Ba is wide enough to take in part of the neighbours' states, so its weight in the filled states can be too high.", "These states are calculated without spin–orbit coupling, which would split Ba 5p.", "The remaining notes are on the crystal's structure and ground state.", "The gap in r²SCAN is typically 20 to 30% too narrow, by our tests."], "caution": "Some of these results are doubtful; see the notes after them.", "structure": {"cell": {"a": 4.4, "b": 5.183, "c": 8.487, "alpha": 98.11, "beta": 92.24, "gamma": 93.36}, "sites": [["Ba", "2i", 0.1925, 0.9736, 0.2664], ["C", "2i", 0.3689, 0.4917, 0.56], ["C", "2i", 0.374, 0.3994, 0.021], ["O", "2i", 0.2312, 0.4611, 0.1443], ["O", "2i", 0.269, 0.2649, 0.5764], ["O", "2i", 0.2842, 0.7031, 0.6283], ["O", "2i", 0.3329, 0.1857, 0.9299]], "relaxed_in": "r²SCAN", "starting_structure": "a calculated one from the Open Quantum Materials Database"}, "values": {"filled_shells": {"Ba 5p": {"electrons_per_atom": 6.0, "centre_eV": -10.55, "lower_mark_eV": -11.0, "upper_mark_eV": -8.8}, "C 2p": {"electrons_per_atom": 1.9, "centre_eV": -6.26, "lower_mark_eV": -10.4, "upper_mark_eV": -2.8}, "O 2p": {"electrons_per_atom": 4.8, "centre_eV": -3.11, "lower_mark_eV": -6.9, "upper_mark_eV": -0.4}}, "shares_within_0.3_eV_of_the_valence_band_top_percent": {"O 2p": 83, "C 2p": 8, "Ba 5d": 2, "the rest": 7}, "shares_within_0.3_eV_of_the_conduction_band_bottom_percent": {"C 2p": 45, "O 2p": 45, "Ba 5d": 5, "the rest": 5}, "shares_of_the_highest_filled_state_percent": {"O 2p": 82, "C 2p": 9, "Ba 5d": 1, "the rest": 8}, "shares_of_the_lowest_empty_state_percent": {"C 2p": 47, "O 2p": 46, "Ba 5d": 3, "the rest": 4}}, "ground_state": {"method": "r²SCAN", "program": "our DFT code", "energy_above_hull_meV_per_atom": 77, "magnetic_order": "none"}, "notes_on_the_results": {"notes": ["What a shell has below the lowest energy that is counted, as in the 2s bands of N, O and F, is left out, so its count can be short. That limit may run through a band here, so the marks and centres of C 2p may depend on it.", "The highest energy at which Ba 5p holds most of the states is −10.37 eV, with no empty range between that and the next filled states.", "The remaining notes are on the crystal's structure and ground state.", "The crystal's relaxation began in space group P-1 with 28 atoms in the primitive cell, and ended within 0.03 Å of a smaller cell in that group."]}, "run_times": {"this_property": ["Our DFT code, r²SCAN single point with density of states, 2 runs (14 atoms, 90 k-points, 1,001-point k-mesh for the density of states): 32 to 35 s each on 16 vCPUs (AMD EPYC).", "Of these, the runs added for the analysis of the shells (methods run: r²SCAN) used 8.5 vCPU-minutes.", "Of these, the runs added for the analysis of the band edges (methods run: r²SCAN) used 9.3 vCPU-minutes.", "A calculation may also rest on runs that weren't added for it."]}}